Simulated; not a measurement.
{"formula": "Gd2IrO6", "space_group": "P2_12_12_1", "property": "lattice thermal conductivity", "of": {"temperature_K": 300}, "method": {"name": "the phonons' Boltzmann equation with three-phonon, four-phonon and isotope scattering but none by spins, and wave-like tunnelling between branches, on forces from r²SCAN", "program": "The DFT code, phono3py 4.13 and FourPhonon 1.3, with our own scripts for the force constants", "known_error": "In our test of r²SCAN near 300 K on 44 crystals that are bonded in three dimensions, it lay typically 13% above single crystals' measured values and 50% above polycrystals', and one in ten was off by a factor of 2. None of those was a metal or a magnet, or held hydrogen."}, "notes": ["The crystal is taken as perfectly ordered, and any mixing of its elements on one kind of site, as in a solid solution, would usually lower the conductivity, and greatly if their masses differ widely.", "The conductivity is a mean over directions, for the perfect lattice as it is at 0 K, whether or not that survives to this temperature.", "The force constants were fitted to the forces in 36 randomly displaced supercells, with Born charges found by perturbation theory with PBEsol+U, on the crystal as relaxed in that, with a U of 2.5 eV on Ir.", "The strongest bonds set the cubic forces' share, which says little of a loosely held atom.", "The carriers' medians are weighted by the heat that each mode carries, and that of the free path needn't be the product of the other two. These medians follow whichever modes still carry the heat, so more scattering can raise them.", "Branches are counted from the lowest at each wavevector.", "The phonons' mesh has 175 wavevectors, and a listed mode's share of the heat is that of all its equivalent wavevectors together. The modes nearest Γ also stand for the longer waves that the mesh misses, so their shares, and those of the lowest frequencies, depend on the mesh.", "Tunnelling between branches is in the conductivity, and is left out of the shares of the heat and of the medians.", "An element's sites are numbered in the order in which the structure lists them.", "The heat capacity and the diffusivity too are the vibrations' alone.", "Wavevectors q are in the reciprocal axes of the conventional cell.", "The values leave out spin–orbit coupling.", "The remaining notes are on the crystal's structure and ground state.", "With spin–orbit coupling a gap in r²SCAN is usually too narrow, so it needn't be nearer the real one than the gap without.", "The magnetic orders were compared without spin–orbit coupling, which is strong on Ir, and can change which is lowest.", "r²SCAN can choose the wrong magnetic order, or give one to a crystal that really has none."], "caution": "The crystal's structure or ground state is in some doubt; see the notes after the results.", "structure": {"cell": {"a": 5.303, "b": 9.189, "c": 9.9}, "sites": [["Gd", "4a", 0.0232, 0.1022, 0.4652], ["Gd", "4a", 0.0379, 0.2183, 0.8689], ["Ir", "4a", 0.0447, 0.4962, 0.3534], ["O", "4a", 0.0703, 0.8477, 0.0232], ["O", "4a", 0.1597, 0.941, 0.2928], ["O", "4a", 0.1763, 0.6338, 0.8185], ["O", "4a", 0.1846, 0.6404, 0.2374], ["O", "4a", 0.2303, 0.1122, 0.0705], ["O", "4a", 0.2499, 0.589, 0.4956]], "relaxed_in": "r²SCAN", "starting_structure": "a guess, made by putting other elements into another crystal's structure, and relaxing or resizing it with learned potentials"}, "values": {"conductivity_W_per_m_K": 3.7, "conductivity_by_axis_W_per_m_K": {"a": 3.8, "b": 3.9, "c": 3.5}, "isotopically_pure_conductivity_W_per_m_K": 3.7, "conductivity_in_100_nm_grains_W_per_m_K": 2.3, "conductivity_by_axis_within_one_100_nm_grain_W_per_m_K": {"a": 2.4, "b": 2.4, "c": 2.1}, "frequency_below_which_heat_is_carried_in_100_nm_grains_cm-1": {"50%": 51, "90%": 125}, "percent_of_heat_by_the_lowest_three_branches_in_100_nm_grains": 66, "lattice_thermal_diffusivity_mm2_per_s": 1.5, "isochoric_heat_capacity_MJ_per_m3_K": 2.43, "heat_carriers": {"median_free_path_nm": 65, "median_speed_km_per_s": 2.4, "median_lifetime_ps": 24, "percent_of_heat_capacity_that_carries_half_the_heat": 0.42}, "frequency_below_which_heat_is_carried_cm-1": {"50%": 43, "90%": 91}, "percent_of_heat_by_frequency_cm-1": {"0 to 40": 45, "40 to 60": 33, "60 to 80": 10, "80 to 100": 3, "100 to 120": 2, "120 to 140": 2, "over 140": 4}, "percent_of_heat_by_branch": {"1": 30, "2": 24, "3": 25, "4": 3, "5": 3, "6": 2, "7 to 108": 13}, "modes_that_carry_the_most_heat": [{"branch": 3, "at": "q = (0, 1/5, 0)", "equivalent_wavevectors": 2, "frequency_cm-1": 37, "speed_km_per_s": 4.9, "lifetime_ps": 45, "percent_of_heat": 5.2}, {"branch": 3, "at": "q = (1/7, 0, 0)", "equivalent_wavevectors": 2, "frequency_cm-1": 45, "speed_km_per_s": 4.8, "lifetime_ps": 34, "percent_of_heat": 5.0}, {"branch": 3, "at": "q = (0, 0, 1/5)", "equivalent_wavevectors": 2, "frequency_cm-1": 33, "speed_km_per_s": 4.7, "lifetime_ps": 44, "percent_of_heat": 4.2}, {"branch": 1, "at": "q = (0, 1/5, 1/5)", "equivalent_wavevectors": 4, "frequency_cm-1": 26, "speed_km_per_s": 2.6, "lifetime_ps": 64, "percent_of_heat": 3.6}, {"branch": 3, "at": "q = (0, 1/5, 1/5)", "equivalent_wavevectors": 4, "frequency_cm-1": 48, "speed_km_per_s": 4.4, "lifetime_ps": 20, "percent_of_heat": 3.3}, {"branch": 1, "at": "q = (1/7, 1/5, 1/5)", "equivalent_wavevectors": 8, "frequency_cm-1": 32, "speed_km_per_s": 2.2, "lifetime_ps": 41, "percent_of_heat": 3.2}, {"branch": 1, "at": "q = (1/7, 0, 1/5)", "equivalent_wavevectors": 4, "frequency_cm-1": 28, "speed_km_per_s": 2.3, "lifetime_ps": 57, "percent_of_heat": 3.0}, {"branch": 2, "at": "q = (1/7, 1/5, 1/5)", "equivalent_wavevectors": 8, "frequency_cm-1": 35, "speed_km_per_s": 2.5, "lifetime_ps": 29, "percent_of_heat": 3.0}], "heat_capacity_weighted_anharmonic_linewidth_percent_of_frequency": 1.7, "cubic_forces_at_classical_thermal_displacements_percent_of_harmonic": 16, "four_phonon_percent_of_heat_carrying_phonons_scattering": 3, "tunnelling_percent_of_conductivity": 8}, "ground_state": {"method": "r²SCAN", "program": "dft", "energy_above_hull_meV_per_atom": 0, "magnetic_order": "antiferromagnetic"}, "notes_on_the_results": {"notes": ["The forces are those of the antiferromagnetic state that was calculated, at 0 K. Its spins then have less symmetry than the crystal, so the fit averages the force constants over their domains, and misses the harmonic forces by 0.4%. Heat that the spins carry is left out, and so is their scattering of phonons. That scattering would lower the lattice's part, above all where the spins are disordered. In our test at 300 K, MnF₂, MnO and MnTe, and NiO and Fe₂O₃ with a U, came out at 0.7 to 1.4 times their measured conductivities, but Cr₂O₃ at 3.4 times.", "The conductivity would be 3% higher without four-phonon scattering, and unchanged in the relaxation-time approximation.", "Our own correction for the longest sound waves, which phono3py's mesh samples poorly, gives 18% of the conductivity.", "The grains' walls are taken to scatter every phonon. The conductivity in grains includes 0.29 W/(m K) of tunnelling, which was calculated again with the walls' scattering added to the modes' widths. The values by axis within one grain include tunnelling.", "Tunnelling isn't calculated again for the mean values without four-phonon scattering and with one isotope of each element, but is held at 0.29 W/(m K).", "By the fitted force constants, the lowest optical mode at Γ is 63 cm⁻¹, moving the atoms mostly along c, with 47% of its kinetic energy on Gd (35% on Gd1 and 11% on Gd2), 37% on Ir and 16% on O; and the lowest mode of the waves that double the cell, at q = (0, 0, 1/2), is 40 cm⁻¹, moving the atoms mostly along b, with 56% of its kinetic energy on Gd (29% on Gd1 and 27% on Gd2), 30% on Ir and 14% on O. A mode can be low because its atoms are heavy, so these shares needn't show which atom is held most loosely.", "A separate calculation of its harmonic spectrum, by frozen waves, found no imaginary mode at its own wavevectors.", "The remaining notes are on the crystal's structure and ground state.", "The ground state's band edges weren't searched for again with spin–orbit coupling, so its gap with that may be too wide.", "Without a U, the gap in r²SCAN of a compound with moments on an open d shell can be several times too narrow."]}, "run_times": {"this_property": ["Drawing of randomly displaced supercells: 9 s on 4 vCPUs (AMD EPYC).", "r²SCAN single point, 38 runs (spin-polarised): from 2.9 min (216 atoms, 4 k-points) to 11 min (216 atoms, 12 k-points) on 16 vCPUs (AMD EPYC), summing to 3.4 h.", "r²SCAN single point, 2 runs (360 atoms, 2×2×2 k-mesh, spin-polarised): 15 to 19 min each on 32 vCPUs (Intel Xeon).", "PBEsol+U single point, 3 runs (72 atoms, spin-polarised): from 41 s (12 k-points) to 2.0 min (64 k-points) on 16 vCPUs (AMD EPYC), summing to 4.4 min.", "PBEsol+U relaxation (72 atoms, 24 k-points, spin-polarised, 7 steps): 2.2 min on 16 vCPUs (AMD EPYC).", "PBEsol+U single point with band energies, 2 runs (72 atoms, 48 k-points, spin-polarised): 4.7 min (bands at 46 k-points) and 5.6 min (bands at 75 k-points) on 16 vCPUs (AMD EPYC).", "PBEsol+U DFPT permittivity and Born charges with their ground state (72 atoms, 36 k-points, further k-points of its own for the field's response, spin-polarised): 17 min on 16 vCPUs (AMD EPYC).", "phono3py and FourPhonon, phonon Boltzmann transport with three-phonon scattering and randomly sampled four-phonon processes, after a fit of force constants to given forces (36 atoms, 175 three-phonon q-points): 17 min on 16 vCPUs (AMD EPYC).", "Together these used 86 vCPU-hours."]}}